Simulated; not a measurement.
{"formula": "UPuCl6", "space_group": "R-3", "property": "magnetic ordering temperature, exchange couplings and magnons", "method": {"name": "r²SCAN+U (U = 1 eV on uranium and 1 eV on Pu) fit to collinear orders' energies, with a classical Monte Carlo", "program": "The DFT code and UppASD 6.0.2", "known_error": "Our tests had too few crystals with such spins to give its error."}, "notes": ["Because of the f moments of Pu and U, none of the figures below is given as a value.", "The couplings are from the energies of collinear orders, with the relaxed crystal held. 13 runs were made, in cells of up to 32 atoms. The k-meshes have 24 to 98 points. The order's distortion, which is averaged out of the structure, is left out of these runs too. It lowers the calculated order, so the model can understate that order's stability and its ordering temperature.", "The Curie–Weiss temperature is much rougher than an ordering temperature, and can have the wrong sign where couplings compete.", "With a U the couplings and magnons may still be too strong. Classical spins order too low, which can hide that in the temperature.", "The remaining notes are on the crystal's structure and ground state.", "The ground state's moments on uranium and plutonium are the spins alone, without the orbital moments that spin–orbit coupling brings. The real moments on uranium and plutonium, and their order, may be quite different, or they may vanish.", "In our tests on UO₂, CeO₂ and CeF₃, the gap in r²SCAN+U was about 1 to 3 eV too narrow (against the measured gaps in Chen and Kaltsoyannis, J. Phys. Chem. C 126, 11426, 2022; Lukens et al., Chemical Science, 2023; and Itoh et al., Journal of Luminescence, 2009).", "r²SCAN+U can choose the wrong magnetic order, or give one to a crystal that really has none."], "caution": "The crystal's structure or ground state is in some doubt; see the notes after the results.", "values": {"curie_temperature_K": null}, "structure": {"cell": {"a": 6.718, "c": 19.316}, "sites": [["U", "3a", 0, 0, 0], ["Pu", "3b", 0, 0, 0.5], ["Cl", "18f", -0.0037, 0.3311, 0.75]], "relaxed_in": "r²SCAN+U (U = 1 eV on uranium and 1 eV on Pu)", "starting_structure": "a calculated one from the Alexandria database"}, "ground_state": {"method": "r²SCAN+U", "program": "dft", "energy_above_hull_meV_per_atom": 75, "magnetic_order": "ferromagnetic"}, "notes_on_the_results": {"notes": ["They are fitted to E = −Σ J e·e over pairs of unit vectors, so a positive J favours parallel spins. There are 6 couplings, out to 8.4 Å, which take in those of longer bonds. Of the couplings, 2 are too small to tell from none, and taken as none. The fit misses the energies by 0.05 meV per spin, where those energies span 13 meV per spin. The spins are U 3.0 and Pu 5.0 μB, by the orders' net moments. Spin–orbit coupling is left out, and the functional describes the f moments of Pu and U badly, so what follows may be far from the truth.", "The chief couplings in meV, each with the first atom's number of such neighbours: U–Pu +2.39 (6 at 5.04 Å), −0.28 (6 at 8.40 Å); U–U −0.05 (6 at 7.52 Å); Pu–Pu −0.06 (6 at 7.52 Å).", "All of one atom's couplings add up to: U +12.4, Pu +12.3 meV.", "In the model this order is stable against every small turn, so no spiral, canting or other order lies lower.", "In a classical Monte Carlo (UppASD) it orders at 31 K, against 48 K in mean field. The Curie–Weiss temperature is +42 K for these classical spins.", "Magnons, by UppASD's linear spin-wave theory without anisotropy: their band is 14 meV wide, and the stiffness D of ħω = Dq² is 18 meV Å², the geometric mean of three principal values that run from 14 to 29. That is an exchange stiffness A of 0.22 pJ/m.", "With the same couplings, quantum spins that all had one S would have mean-field and Curie–Weiss temperatures (S + 1)/S times as large as these classical ones. But the model's moments differ in size, and if the real spins do too, no such factor holds.", "The remaining notes are on the crystal's structure and ground state.", "An order of the f orbitals strains the crystal by up to 0.5%, which is averaged out in the structure that is given."]}, "run_times": {"this_property": ["r²SCAN+U single point, 11 runs (spin-polarised): from 71 s (16 atoms, 49 k-points) to 3.3 min (32 atoms, 24 k-points) on 16 vCPUs (Intel Xeon), summing to 22 min.", "r²SCAN+U single point, 2 runs (8 atoms, 98 k-points, spin-polarised): 3.3 to 3.8 min each on 4 vCPUs (Intel Xeon).", "UppASD, classical Heisenberg Monte Carlo temperature scan with the model's ground state and spin waves (2 spins and 18 couplings per cell, supercells of some thousands of spins): 15 s on 16 vCPUs (Intel Xeon).", "Together these used 6.4 vCPU-hours."]}}